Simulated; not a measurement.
{"formula": "W3P", "space_group": "I-42m", "property": "surface energy and work function", "of": {"face": "(1 0 1)", "terminations": ["2 P, with W at 0.12 Å beneath it as cut", "W, with W at 0.51 Å and W at 0.62 Å beneath it as cut"]}, "method": {"name": "r²SCAN on a slab", "program": "dft", "known_error": "In our r²SCAN tests, work functions were 0.2 eV too low on average and up to 0.7 (37 faces of 16 crystals), and five elements' mean surface energies within 21% of measurement; compounds' are untested."}, "notes": ["The surface stress is rough: in our test on one face of a metal, it went from 0.8 to 1.9 N/m with the mesh and the thickness.", "The cut breaks 39.1 W–W (2.79 to 3.19 Å) and 26.0 W–P (2.43 to 2.51 Å) bonds per nm², for the two new faces together.", "The slab's two sides differ, so its energy and stress are their means, and any pair of numbers is in the order of the terminations.", "The slab is bare and stoichiometric. A learned potential (PET-OMat) chose its cut and starting positions, from which r²SCAN relaxed it, with its middle held. A reconstruction may have been missed, and no other thickness was tried.", "The values leave out spin–orbit coupling."], "values": {"mean_surface_energy_J_per_m2": 2.54, "work_function_eV": [4.64, 4.36], "mean_tensile_surface_stress_averaged_over_directions_N_per_m": 2.8, "outer_atoms_move_out_from_slab_middle_A": [{"P": {"least": -0.24, "greatest": 0.02}}, {"W": -0.34}]}, "structure": {"cell": {"a": 9.824, "c": 4.822}, "sites": [["W", "8f", 0.3542, 0, 0], ["W", "8i", 0.0938, 0.0938, 0.2336], ["W", "8i", 0.1997, 0.1997, 0.7285], ["P", "8g", 0.2921, 0, 0.5]], "relaxed_in": "r²SCAN", "starting_structure": "a calculated one from the Materials Project", "slab": {"atoms": 48, "thickness_A": 13.0, "surface_cell": {"a": 7.35, "b": 7.35, "gamma": 83.8}}}, "ground_state": {"method": "r²SCAN", "program": "dft", "energy_above_hull_meV_per_atom": 104, "magnetic_order": "none"}, "notes_on_the_results": {"notes": ["Another cut of this face gives 2.49 J/m².", "The remaining notes are on the crystal's structure and ground state.", "The crystal's relaxation began in space group I-4 with 16 atoms in the primitive cell, and ended within 0.03 Å of the higher symmetry of space group I-42m."]}, "run_times": {"this_property": ["The learned potential PET-OMat, first guess at the structure, which DFT may not use (16 atoms): 10 s on 4 vCPUs (AMD EPYC).", "The learned potential PET-OMat, screening and relaxations of candidate slabs, 3 runs (at most 112 atoms): from 2.6 min (1 face) to 6.1 min (13 faces) on 16 vCPUs (AMD EPYC), summing to 12 min.", "r²SCAN relaxation in a fixed cell (32 atoms, 64 k-points, cell with vacuum, 5 steps): 1.7 min on 16 vCPUs (Intel Xeon).", "r²SCAN single point, 2 runs: 87 s (16 atoms, 1,440 k-points) and 98 s (32 atoms, 144 k-points, cell with vacuum) on 16 vCPUs.", "r²SCAN relaxation in a fixed cell, 3 runs (cell with vacuum): from 81 s (48 atoms, 32 k-points, 6 steps) to 9.3 min (96 atoms, 16 k-points, 13 steps) on 16 vCPUs (AMD EPYC), summing to 12 min.", "r²SCAN single point, 6 runs: from 71 s (16 atoms, 1,008 k-points) to 4.1 min (96 atoms, 30 k-points, cell with vacuum) on 16 vCPUs (AMD EPYC), summing to 13 min.", "Together these used 11 vCPU-hours.", "These runs were for 4 cuts of its faces together."]}}